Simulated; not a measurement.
{"fragment": "Ru(acac)2(CO)2", "formula": "RuC12H14O6", "covered_by": "Al*, 10 in the cell, or 5.9 a nm²", "abbreviations": {"acac": "acetylacetonate, C5H7O2"}, "face": "Ru(10-15)", "about": "Part of a network of reactions for the thermal atomic layer deposition of Ru on itself. The slab was cut from the crystal at rev-vdW-DF2's lattice (a = 2.711, c = 4.276 Å), and is 7.2 Å thick, with its lowest 50% of atoms held. It has narrow (0001) terraces, between steps of both close-packed sorts. In rev-vdW-DF2's tests of this slab with Cl, CO and an adatom, a finer k-mesh than the energies' moved an energy of adsorption by up to 0.01 eV (0.6%), a wider cell (where the site was the same) by 0.01 eV (0.6%), and more held layers by 0.13 eV (7.0%), where the percentages are of those energies' mean size.", "method": "Plane-wave PAW DFT in our DFT code. rev-vdW-DF2 made the structures and vibrations, from starts that learned potentials proposed, and r²SCAN+rVV10, optB88-vdW and RPBE are single points on those structures. optB88-vdW is close kin to rev-vdW-DF2, so their agreement shows little. RPBE has no dispersion, so it binds large fragments too weakly, to the slab and to each other. A star marks what is adsorbed. Energies are electronic, with no zero-point energy unless they say so. PET-MAD ran with D3 dispersion. The slab is Ru100, with its lowest 50 atoms held, in a cell of 1.69 nm² by 27.5 Å, with a dipole correction. Its k-mesh is 2×2 shifted for structures and 2×2 shifted for energies, which are extrapolated from a Gaussian smearing of 0.2 eV. Each energy had a search for lower electronic states. rev-vdW-DF2's also tested for a magnet, and the other methods have spin only where it found one. In a bond or a structure the slab's atoms are marked (s) and the layer's (l), and z is from the slab's highest atom under the layer alone. Atoms count as bonded within 1.22 times the sum of their covalent radii plus 0.1 Å, and hollows of different stacking aren't told apart. Wavenumbers are with the slab held still, so by the reduced mass the stretch of a bond to one of its atoms is too low, by up to about half where that atom is much the lighter. The layer is held still too, so the stretch of a heavy atom's bond to one of its light atoms can be several times too low. The layer serves as the surface. Its atoms stay near their places in the lowest arrangement found in which all touch the slab, and none of the slab's moves by over about 1.8 Å. Each energy is taken against that layer alone. Whatever the equation names is added to the whole layer. Whether such a layer would form, or last at a process's temperature, isn't tested here.", "the_layer_alone_in_rev-vdW-DF2": {"copies_by_their_bonds": {"Al to 5 Ru": 10}, "contacts_of_bonding_length_between_copies": {"Al–Al": 10}}, "known_errors": ["Against 9 binding energies of H, O and small molecules on Ru, Rh and Ir, derived from measurements, the mean absolute error was 0.33 eV (29% of the mean size) in rev-vdW-DF2, 0.49 (43%) in r²SCAN+rVV10, 0.33 (29%) in optB88-vdW and 0.29 (25%) in RPBE. In rev-vdW-DF2, all of them were too strong. RPBE's error is mostly that of NH₃ and two alkanes, which it binds too weakly or not at all. In rev-vdW-DF2, 7 differences between them of over 0.2 eV (0.61 on average) were 25% off, and 100% had the right sign. So rev-vdW-DF2 missed our pass mark (0.2 eV and 25%, with differences under 50% off and 85% right in sign). Trends between faces are barely tested. No measured case had a halogen, a precursor or a large ligand, or was on Mo or a compound.", "In all 26 whole reactions that were checked against tabulated enthalpies (of metal halides, carbonyls and RuO₄), all four methods put the way from the gaseous precursor to the film too far uphill, by a mean 1.6 to 1.9 eV a molecule (47% to 57% of the mean size). Their spread doesn't show this error, and how it's shared among the steps is unknown.", "That check is of clean faces. Among spectators only two values were checked, water's binding among O on Ru and CO's barrier to burning among O on Rh (with 0.44 of a layer, against the measured 0.5), and the mean absolute error was 0.18 eV (20% of the mean size) in rev-vdW-DF2, 0.33 (37%) in r²SCAN+rVV10, 0.18 (21%) in optB88-vdW and 0.27 (30%) in RPBE. These are too few for a pass.", "A lower arrangement may exist. A fragment that is no step's reactant has seldom had such a start.", "Of 161 random states and tops on covered faces, a search twice as long from another seed found one lower by over 0.1 eV for 29 (18%), by 1.12 eV at most, and only a higher one for 25. It found one for 1 of the 2 that had none.", "In 14 random cases with no spin in the narrower cells, VASP's r²SCAN+rVV10 gave the saddles' heights over their two ends within 0.008 eV of this program's on average (1.0% of their mean size), and 0.04 eV at worst."], "search": "The learned potential PET-MAD relaxed 112 starts, and then 96 changes to the lowest. The starts brought the free molecule down onto the layer, and as that could bond its centre to the surface, 48 more were docked. Another learned potential relaxed the lowest again, with more starts. DFT relaxed 4 of the proposed structures.", "reaction": "Ru(acac)2(CO)2(g) → Ru(acac)2(CO)2*", "its_energy_eV": {"covered": {"rev-vdW-DF2": -4.54, "r²SCAN+rVV10": -5.08, "optB88-vdW": -4.59, "RPBE": -1.43, "range": "3.65 eV, 93% of their mean size (0.54 eV without RPBE)", "signs": "agree"}}, "in_rev-vdW-DF2": {"bonded": "Ru to 3 Ru; O to 1 Al (×2); C to 1 Al; C to 1 Al and 2 Ru; O to 2 Al (×2); C to 2 Ru", "bonds_to_the_slab_Å": {"Ru1–Ru(s)": [2.59, 2.62, 2.63], "O7–Al(l)": [1.85], "C8–Al(l)": [2.44], "O21–Al(l)": [1.78], "C30–Ru(s)": [2.06, 2.1], "C30–Al(l)": [2.55], "O31–Al(l)": [1.9, 1.98], "C32–Ru(s)": [2.07, 2.1], "O33–Al(l)": [1.91, 1.98]}, "own_bonds_Å": {"C2–C6": 1.49, "C6–O7": 1.29, "C6–C8": 1.42, "C8–C10": 1.46, "C10–C11": 1.5, "Ru1–O15": 2.16, "C10–O15": 1.26, "C16–C20": 1.5, "C20–O21": 1.29, "C20–C22": 1.39, "C22–C24": 1.42, "C24–C25": 1.51, "Ru1–O29": 2.15, "C24–O29": 1.27, "Ru1–C30": 2.02, "C30–O31": 1.44, "Ru1–C32": 2.03, "C32–O33": 1.45}, "bader_charge_e": -3.96, "bader_charges_e": {"Ru1": 0.72, "C2": 0.0, "C6": 0.73, "O7": -1.31, "C8": -0.3, "C10": 0.85, "C11": -0.01, "O15": -1.15, "C16": 0.02, "C20": 0.74, "O21": -1.37, "C22": -0.04, "C24": 0.83, "C25": -0.0, "O29": -1.13, "C30": -0.07, "O31": -1.37, "C32": -0.1, "O33": -1.37}, "work_function_eV": {"the_layer_alone": 4.55, "with_it": 3.69}, "structure_Å": "Ru1 0.00 0.00 1.81; C2 -5.64 -1.17 3.65; H3 -6.19 -0.40 4.20; H4 -6.23 -1.51 2.78; H5 -5.49 -2.06 4.29; C6 -4.31 -0.70 3.16; O7 -3.55 -1.60 2.62; C8 -3.97 0.67 3.17; H9 -4.73 1.36 3.56; C10 -2.61 1.20 3.19; C11 -2.40 2.68 3.36; H12 -1.94 2.85 4.35; H13 -3.33 3.26 3.27; H14 -1.68 3.03 2.60; O15 -1.61 0.44 3.19; C16 -2.67 -5.12 4.62; H17 -2.38 -6.13 4.27; H18 -3.72 -4.99 4.33; H19 -2.58 -5.07 5.71; C20 -1.84 -4.09 3.91; O21 -1.93 -4.12 2.63; C22 -1.06 -3.19 4.65; H23 -1.07 -3.32 5.73; C24 -0.32 -2.09 4.15; C25 0.37 -1.17 5.13; H26 1.35 -0.87 4.72; H27 -0.23 -0.26 5.25; H28 0.51 -1.64 6.11; O29 -0.23 -1.83 2.91; C30 1.73 -0.60 0.95; O31 2.84 -0.08 1.71; C32 0.37 1.82 0.97; O33 1.42 2.49 1.71; Ru(s) 0.90 0.54 -0.61; Ru(s) -1.75 0.61 -0.05; Ru(s) -0.50 -1.73 -0.06; Al(l) -3.06 -1.61 0.83; Al(l) -4.26 0.88 0.76; Al(l) -1.67 -3.97 0.87; Ru(s) 2.11 -1.87 -0.62; Al(l) 4.25 -0.73 0.61; Al(l) 2.97 1.66 0.78; Ru(s) -0.46 2.86 -0.62; Al(l) 1.66 4.03 0.62"}, "notes": ["So that value says nothing of the layer's effect, and isn't given."], "run_times": ["a search for a fragment's layers with the learned potential PET-MAD (135 atoms): 1,962 s on 16 vCPUs (AMD EPYC).", "anneals by molecular dynamics, and relaxations with a learned potential, and not DFT (110 atoms): 121 s on one shared H100.", "relaxations with a learned potential, and not DFT, 2 runs (110 to 143 atoms): 2 to 50 s each on one shared H100.", "rev-vdW-DF2 relaxation of a slab in our DFT code, 6 runs (110 to 143 atoms): 91 to 1,840 s each on 16 vCPUs (AMD EPYC, Intel Xeon).", "rev-vdW-DF2 single point on a slab in our DFT code, with a search for lower electronic states, 4 runs (110 to 143 atoms): 54 to 864 s each on 16 vCPUs (AMD EPYC).", "a search for a fragment's poses with the learned potential PET-MAD (143 atoms): 2,476 s on 16 vCPUs (AMD EPYC).", "r²SCAN+rVV10 single point on a slab in our DFT code, with a search for lower electronic states, 2 runs (110 to 143 atoms): 433 to 795 s each on 16 vCPUs (Intel Xeon).", "optB88-vdW single point on a slab in our DFT code, with a search for lower electronic states, 2 runs (110 to 143 atoms): 100 to 177 s each on 16 vCPUs (AMD EPYC).", "RPBE single point on a slab in our DFT code, with a search for lower electronic states, 2 runs (110 to 143 atoms): 60 to 63 s each on 16 vCPUs (AMD EPYC).", "rev-vdW-DF2 force constants of an adsorbate by finite differences in our DFT code, 6 runs (143 atoms): 1,627 to 4,816 s each on 16 vCPUs (AMD EPYC, Intel Xeon)."]}